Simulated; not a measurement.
{"formula": "V4Mo3Pd", "space_group": "P4/mmm", "property": "optical response and colour of a metal", "method": {"name": "r²SCAN", "program": "dft", "known_error": "In our tests on 21 metals, its reflectance near 633 nm missed the measured one by 4 percentage points in the median, but by 19 to 28 in copper, TiN and AuAl₂, and in an earlier test by 38 in VN."}, "notes": ["The spectrum is that of independent particles, without local fields or spin–orbit coupling. The free electrons' damping isn't calculated, but taken as 0.1 eV. The transitions between bands are smeared by 0.1 eV, and their lifetimes, which would smooth peaks and dips, are left out.", "A reflectance is a flat surface's at normal incidence, and the colour is that of its mirror reflection in daylight. They and ε are means over polarisations. The film is free-standing and has that mean ε, and the sunlight is AM1.5G. The sphere is far smaller than the wavelength, and a value for a range is a mean over photon energy.", "The lowest plasmon is taken as the first energy at which ε₁ rises through zero with an ε₂ under 2, or under 5 if that zero is sharp. The strongest peak of energy loss can lie far higher. Over 8 eV ε₁ often grazes zero, so the plasmon can be many eV wide, and another zero could have counted. Its energy hasn't been tested against measurement."], "structure": {"cell": {"a": 4.318, "c": 6.105}, "sites": [["V", "4i", 0, 0.5, 0.242], ["Mo", "1a", 0, 0, 0], ["Mo", "1b", 0, 0, 0.5], ["Mo", "1c", 0.5, 0.5, 0], ["Pd", "1d", 0.5, 0.5, 0.5]], "relaxed_in": "r²SCAN", "starting_structure": "a calculated one from the Alexandria database"}, "values": {"unscreened_plasma_energy_of_free_electrons_eV": 3.78, "least_unscreened_plasma_energy_over_polarisations_eV": 3.63, "polarisation_of_plasmon_and_onset": "along c", "lowest_plasmon_eV": 10.84, "interband_onset_eV": null, "reflectance_percent": {"450 nm": 60, "550 nm": 63, "633 nm": 66, "650 nm": 68}, "permittivity_at_633_nm": {"ε1": -9.7, "ε2": 30}, "interband_ε2": {"0.5 eV": 97, "0.75 eV": 92, "1 eV": 111, "1.25 eV": 58, "1.5 eV": 48, "2 eV": 29, "3 eV": 22, "5 eV": 11}, "plasmonic_quality_−ε1/ε2_at_633_nm": 0.32, "colour_CIELAB": {"L*": 84, "a*": 0, "b*": 2, "C*": 2}, "sunlight_absorbed_by_an_opaque_piece_percent": 31, "daylight_through_a_10_nm_film_percent": 13, "width_of_hyperbolic_range_eV": 0.0, "absorption_of_a_small_sphere_in_water_um2_per_um3": {"400 to 700 nm": 9.7, "700 to 1350 nm": 2.5}, "mean_interband_ε2_from_800_to_2500_nm": 82}, "ground_state": {"method": "r²SCAN", "program": "dft", "energy_above_hull_meV_per_atom": 38, "magnetic_order": "none"}, "notes_on_the_results": {"notes": ["The free electrons' plasma energy is 3.78 eV (3.6 across c and 4.1 along c). The plasmon is given for light polarised along c, where the crystal conducts best. That polarisation's ε₁ first rises through zero at 0.63 eV, but with an ε₂ of 79 that is too damped to count as a plasmon. The lowest zero that is sharp, or has little loss, is the plasmon at 10.84 eV.", "Up to 8 eV, the mean ε₂ of the transitions between bands has a local peak of 121 at 0.9 eV. For light polarised along c, the ε₂ of the transitions between bands is already over 1 at 0.3 eV, the lowest energy that is looked at, so no onset is given. A clear window, in which it stays under 1 just above the plasmon, is looked for only where the plasmon lies under 5 eV.", "At 633 nm, depending on the polarisation, it reflects 64% across c and 70% along c, a contrast of 6 points.", "The absorption of a small sphere of it in water has no strong, clear peak between 0.5 and 5 eV, but rises to 37 μm² per μm³ by 5 eV. The sphere's plasmon needs ε₁ near −3.5 and a small ε₂.", "From 0.43 eV to 0.63 eV, ε₁ is negative for one polarisation and positive for another. But to count as hyperbolic it has to be larger in size than ε₂ in both, and no such range is 0.05 eV wide. Within that stretch it comes nearest at 0.56 eV, where ε is 21 + 108i across c and −17 + 86i along c."]}, "run_times": {"this_property": ["r²SCAN single point with independent-particle optics (8 atoms, 490 k-points, 245-point k-mesh for the optics, 133 bands, k·p interpolation between the k-points): 71 s on 4 vCPUs (AMD EPYC)."]}}